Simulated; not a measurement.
{"formula": "Y2RuB6", "space_group": "Pbam", "property": "plasma frequency and Fermi velocity", "method": {"name": "r²SCAN", "program": "The DFT code and BoltzTraP2 26.3.1", "known_error": "In our tests on 28 metals, its plasma frequencies missed the measured ones by 13% in the median and were mostly too high, most of all in the magnets Fe and FeSn, at 1.7 and 2.6 times the measured."}, "notes": ["BoltzTraP2 interpolated the bands from 1620 irreducible k-points. The sums over the Fermi surface are at 300 K, without spin–orbit coupling. The plasma frequency is Drude's, unscreened. All electrons are taken to have one mean free path λ, which isn't calculated. Correlations that make electrons heavier are left out."], "values": {"plasma_frequency_eV": 1.55, "rms_fermi_velocity_1e5_m_per_s": 3.32, "resistivity_times_mean_free_path_1e-16_ohm_m2": 75.1, "lowest_plasma_frequency_eV": 1.16, "highest_plasma_frequency_eV": 1.73, "resistivity_times_mean_free_path_along_best_axis_1e-16_ohm_m2": 60.9, "resistivity_times_mean_free_path_along_worst_axis_1e-16_ohm_m2": 117}, "structure": {"cell": {"a": 9.147, "b": 11.514, "c": 3.66}, "sites": [["Y", "4g", 0.056, 0.1271, 0], ["Y", "4g", 0.177, 0.414, 0], ["Ru", "4g", 0.1379, 0.6788, 0], ["B", "4h", 0.0157, 0.2871, 0.5], ["B", "4h", 0.0539, 0.5676, 0.5], ["B", "4h", 0.112, 0.969, 0.5], ["B", "4h", 0.1324, 0.8142, 0.5], ["B", "4h", 0.2096, 0.2331, 0.5], ["B", "4h", 0.2471, 0.5802, 0.5]], "relaxed_in": "r²SCAN", "starting_structure": "a calculated one from the Materials Project"}, "ground_state": {"method": "r²SCAN", "program": "dft", "energy_above_hull_meV_per_atom": 0, "magnetic_order": "none"}, "notes_on_the_results": {"notes": ["The plasma frequency is 1.73 eV along a, 1.68 along b and 1.16 along c, with a root mean square of 1.55. On their own k-mesh, these sums have 0.089 states per eV and atom at the Fermi level.", "The resistivity times λ is 60.9 × 10⁻¹⁶ Ω m² along a, 66.8 along b and 117 along c, with a harmonic mean of 75.1."]}, "run_times": {"this_property": ["r²SCAN single point with band energies, 10 runs (36 atoms, 144 k-points): from 15 s (bands at 46 k-points) to 92 s (bands at 810 k-points) on 16 vCPUs (AMD EPYC), summing to 8.0 min.", "BoltzTraP2, band interpolation and Boltzmann transport, 5 runs (36 atoms, 6 bands): from 3 s (46 irreducible k-points) to 12 s (1,620 irreducible k-points) on 4 vCPUs, summing to 26 s.", "Together these used 2.2 vCPU-hours."]}}